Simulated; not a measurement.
{"property": "energy of a planar fault", "host": "BN", "host_structure": "zinc-blende", "fault": "coherent twin boundary on (1 1 1)", "condition": "+2% of biaxial strain", "series": ["The coherent twin boundary on (1 1 1) in zinc-blende BN, by biaxial strain"], "definition": "The energy is the excess over the perfect crystal, for each unit of the fault's area. The twin is a rotated one, which keeps the crystal's polarity. The strain lies in the fault's plane, and the crystal is free along the normal.", "method": "r²SCAN, with plane waves and PAW, in a periodic cell of 68 atoms with no vacuum, and two boundaries in its 71 Å. The stacking defines the structure, so none was searched for. The atoms and the cell relaxed along the normal, keeping the threefold symmetry. The plane waves faded out smoothly about a cutoff of 510 eV, with Gaussian smearing of 0.01 eV, and energies are taken to zero width. It was relaxed on 10×10×1 k-points, and its energy is on 18×18×1. The DFT code's search for lower electronic states ran on each final structure, and included magnetic ones. HSE06, PBEsol and LDA repeated it as single points on r²SCAN's structures, at 480, 480 and 480 eV. The structures were scaled by 0.999 for PBEsol and 0.992 for LDA, which brings the pure host to that functional's own volume. HSE06 took the coarser mesh, and its energies add r²SCAN's change from that to the finer one. TASK gave band edges alone. There is no spin–orbit coupling, and no vibration or temperature. Neighbours are listed out to 1.91 Å, or to 1.22 times the nearest one's distance if that is more.", "known_errors": "Against measured intrinsic, I2 and single Shockley faults in 20 semiconductors, the median error was 10% (6 mJ/m²) in r²SCAN, 11% in HSE06, 18% in PBEsol and 29% in LDA. r²SCAN missed by a factor of 1.7 to 4.6 in ZnO, where it was low, and in GaN, InN, BeO, ZnS and ZnSe, where it was high. Other stackings' energies weren't checked. Cells half as long again moved 14 faults' energies by 1.2 mJ/m² (0.5%) on average, and at most by 9 (2.5%). The effect of strain or of carriers hasn't been checked against measurements.", "fault_energy_mJ_per_m2": {"r2SCAN": 121, "HSE06": 122, "PBEsol": 105, "LDA": 112}, "agreement": "The methods agree on the sign. They span 17, or 15% of their mean size.", "band_edges": {"about": "These are one-electron levels of the repeated cell, with no exciton. Each shift is from the perfect crystal's edge, aligned by the atoms' potentials midway between faults, and a narrowing over the gap means that the bands overlap. r²SCAN looked for the edges at the crystal's valleys and along lines of the plane's zone, and the other functionals took its best k-points, which are in the cell's first two reciprocal vectors. A share is a level's within 4 Å of a fault's middle, where 24% of the atoms lie. A level that the fault binds weakly or repels depends on the faults' spacing, and on the field that their steps of potential leave between them. A shift away from the gap comes from the repetition, and a lone fault has none. Against 12 measured falls of an exciton's energy at stacking faults, HSE06's narrowing had a median error of 23% (0.03 eV). It was within 15% for six of seven faults in 4H-SiC and 78% too large for the (4,1) fault, and 31 to 52% too small in GaN, ZnO and GaAs. Other boundaries' levels weren't checked. Cells half as long again moved five narrowings by 0.02 eV (14%) on average, and more than doubled 3C-SiC's, which is polar.", "HSE06": {"perfect_gap_eV": 5.694, "narrowing_eV": -0.062, "last_filled_level": {"shift_eV": -0.005, "share_near_a_fault": 0.22, "k_in_the_plane": [0.0, 0.0]}, "first_empty_level": {"shift_eV": 0.056, "share_near_a_fault": 0.06, "k_in_the_plane": [0.5, 0.0]}}, "r2SCAN": {"perfect_gap_eV": 4.888, "narrowing_eV": -0.061, "last_filled_level": {"shift_eV": -0.006, "share_near_a_fault": 0.22, "k_in_the_plane": [0.0, 0.0]}, "first_empty_level": {"shift_eV": 0.055, "share_near_a_fault": 0.06, "k_in_the_plane": [0.5, 0.0]}}, "TASK": {"perfect_gap_eV": 5.335, "narrowing_eV": -0.063, "last_filled_level": {"shift_eV": -0.006, "share_near_a_fault": 0.22, "k_in_the_plane": [0.0, 0.0]}, "first_empty_level": {"shift_eV": 0.057, "share_near_a_fault": 0.06, "k_in_the_plane": [0.5, 0.0]}}, "agreement_on_the_narrowing": "The methods agree on the sign. They span 0.002, or 3% of their mean size."}, "rise_in_an_electron's_potential_energy_across_the_fault_towards_the_cation_face_eV": {"r2SCAN": 0.053, "HSE06": 0.056, "PBEsol": 0.053, "LDA": 0.05}, "at_the_fault_r2SCAN": {"energy_for_each_cell_of_the_plane_meV": 44.5, "area_of_that_cell_ang2": 5.87, "on_the_coarser_mesh_mJ_per_m2": 121, "expansion_along_the_normal_ang": 0.021, "layers_by_cubic_or_hexagonal_stacking": "cccccccchcccccccccccccccchcccccccc", "nearest_inequivalent_atoms": [{"element": "B", "height_ang": -4.95, "stacking": "cubic", "neighbours_ang": "1 N at 1.558, 3 N at 1.590", "bader_charge_e": 2.25}, {"element": "N", "height_ang": -3.39, "stacking": "cubic", "neighbours_ang": "1 B at 1.558, 3 B at 1.590", "bader_charge_e": -2.25}, {"element": "B", "height_ang": -2.87, "stacking": "cubic", "neighbours_ang": "1 N at 1.558, 3 N at 1.590", "bader_charge_e": 2.25}, {"element": "N", "height_ang": -1.31, "stacking": "cubic", "neighbours_ang": "1 B at 1.558, 3 B at 1.592", "bader_charge_e": -2.25}, {"element": "B", "height_ang": -0.79, "stacking": "hexagonal", "neighbours_ang": "1 N at 1.572, 3 N at 1.592", "bader_charge_e": 2.24}, {"element": "N", "height_ang": 0.79, "stacking": "hexagonal", "neighbours_ang": "1 B at 1.572, 3 B at 1.591", "bader_charge_e": -2.24}, {"element": "B", "height_ang": 1.31, "stacking": "cubic", "neighbours_ang": "1 N at 1.557, 3 N at 1.591", "bader_charge_e": 2.25}, {"element": "N", "height_ang": 2.87, "stacking": "cubic", "neighbours_ang": "1 B at 1.557, 3 B at 1.590", "bader_charge_e": -2.25}, {"element": "B", "height_ang": 3.38, "stacking": "cubic", "neighbours_ang": "1 N at 1.558, 3 N at 1.590", "bader_charge_e": 2.25}, {"element": "N", "height_ang": 4.94, "stacking": "cubic", "neighbours_ang": "1 B at 1.558, 3 B at 1.590", "bader_charge_e": -2.25}]}, "perfect_crystal_r2SCAN": {"space_group": "F-43m (216)", "unstrained_cell_to_which_the_indices_refer": {"a_ang": 3.61, "b_ang": 3.61, "c_ang": 3.61, "alpha": 90.0, "beta": 90.0, "gamma": 90.0}, "bulk_modulus_at_fixed_shape_and_sites_GPa": 391, "unstrained_gap_eV": 5.0, "stress_xx_yy_zz_GPa_tension_positive": [19.7, 19.7, 0.0], "atoms": [{"element": "N", "neighbours_ang": "1 B at 1.558, 3 B at 1.590", "bader_charge_e": -2.25}, {"element": "B", "neighbours_ang": "1 N at 1.558, 3 N at 1.590", "bader_charge_e": 2.25}]}, "structure_r2SCAN": {"space_group": "P6_3mc (186)", "cell_ang": [[2.603, 0.0, 0.0], [1.302, 2.255, 0.0], [0.0, 0.0, 70.68]], "atoms_ang": ["B 0.000 0.000 -0.021", "N 0.000 0.000 1.538", "B 2.603 1.503 2.057", "N 2.603 1.503 3.615", "B 1.302 0.752 4.134", "N 1.302 0.752 5.693", "B 0.000 0.000 6.212", "N 0.000 0.000 7.771", "B 2.603 1.503 8.290", "N 2.603 1.503 9.848", "B 1.302 0.752 10.367", "N 1.302 0.752 11.926", "B 0.000 0.000 12.445", "N 0.000 0.000 14.004", "B 2.603 1.503 14.523", "N 2.603 1.503 16.080", "B 1.302 0.752 16.605", "N 1.302 0.752 18.177", "B 2.603 1.503 18.699", "N 2.603 1.503 20.256", "B 0.000 0.000 20.776", "N 0.000 0.000 22.334", "B 1.302 0.752 22.853", "N 1.302 0.752 24.412", "B 2.603 1.503 24.931", "N 2.603 1.503 26.489", "B 0.000 0.000 27.009", "N 0.000 0.000 28.567", "B 1.302 0.752 29.086", "N 1.302 0.752 30.645", "B 2.603 1.503 31.164", "N 2.603 1.503 32.722", "B 0.000 0.000 33.242", "N 0.000 0.000 34.800", "B 1.302 0.752 35.319", "N 1.302 0.752 36.878", "B 2.603 1.503 37.397", "N 2.603 1.503 38.955", "B 0.000 0.000 39.474", "N 0.000 0.000 41.033", "B 1.302 0.752 41.552", "N 1.302 0.752 43.110", "B 2.603 1.503 43.630", "N 2.603 1.503 45.188", "B 0.000 0.000 45.707", "N 0.000 0.000 47.266", "B 1.302 0.752 47.785", "N 1.302 0.752 49.343", "B 2.603 1.503 49.863", "N 2.603 1.503 51.420", "B 0.000 0.000 51.945", "N 0.000 0.000 53.517", "B 2.603 1.503 54.039", "N 2.603 1.503 55.596", "B 1.302 0.752 56.116", "N 1.302 0.752 57.674", "B 0.000 0.000 58.193", "N 0.000 0.000 59.752", "B 2.603 1.503 60.271", "N 2.603 1.503 61.829", "B 1.302 0.752 62.349", "N 1.302 0.752 63.907", "B 0.000 0.000 64.426", "N 0.000 0.000 65.985", "B 2.603 1.503 66.504", "N 2.603 1.503 68.062", "B 1.302 0.752 68.581", "N 1.302 0.752 70.140"]}, "run_times": ["r²SCAN relaxation of the perfect crystal, in the DFT code (2 atoms): 6 s on 8 vCPUs (AMD EPYC).", "r²SCAN relaxation of a fault, with single points of it and of the perfect crystal, in the DFT code (68 atoms): 281 s on 16 vCPUs (AMD EPYC).", "HSE06 single points on r²SCAN's structures, in the DFT code (68 atoms): 817 s on 16 vCPUs (AMD EPYC).", "PBEsol search for the perfect crystal's volume, in the DFT code (2 atoms): 4 s on 8 vCPUs (AMD EPYC).", "PBEsol single points on r²SCAN's structures, in the DFT code (68 atoms): 155 s on 16 vCPUs (AMD EPYC).", "LDA search for the perfect crystal's volume, in the DFT code (2 atoms): 3 s on 8 vCPUs (AMD EPYC).", "LDA single points on r²SCAN's structures, in the DFT code (68 atoms): 732 s on 16 vCPUs (Intel Xeon).", "TASK single points on r²SCAN's structures, in the DFT code (68 atoms): 579 s on 16 vCPUs (Intel Xeon)."]}